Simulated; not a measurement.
{"formula": "K3NaMnCl6", "space_group": "R-3c", "property": "magnetocrystalline anisotropy and orbital moments", "method": {"name": "r²SCAN with spin–orbit coupling, in the projected form, by second variation, without the spins' canting", "program": "dft", "known_error": "On insulators with first-row d³ or high-spin d⁵ ions in our tests, it missed the measured anisotropy by up to 0.35 meV per magnetic atom. On eight of those in the DFT code, second variation missed by up to 0.13 meV, which was half of that crystal's measured value, and gave the wrong sign for one with a tiny anisotropy. r²SCAN has no unique form for spins that can tilt. On 60 random magnets with small cells, in the DFT code but with older PAW data and coarser k-meshes, the spin–orbit part in its multicollinear form, which we trust less, differed from the projected form's by a median of 21%, and had the other sign for 6."}, "notes": ["These values belong to the calculated collinear order, which may well not be the real one, and another order would have others.", "The anisotropy is for 0 K, and includes the dipolar energy. We haven't tested the orbital moments against measurements.", "The remaining notes are on the crystal's structure and ground state.", "In our tests on five chlorides and bromides, the gap in r²SCAN with a U was up to 1.5 eV too narrow.", "r²SCAN+U+rVV10 can choose the wrong magnetic order, or give one to a crystal that really has none."], "caution": "Some of these results are doubtful; see the notes after them.", "structure": {"cell": {"a": 11.932, "c": 13.778}, "sites": [["K", "18e", 0.3793, 0, 0.25], ["Na", "6a", 0, 0, 0.25], ["Mn", "6b", 0, 0, 0], ["Cl", "36f", 0.0282, 0.1834, 0.3898]], "relaxed_in": "r²SCAN+U+rVV10 (U = 1.7 eV on Mn)", "starting_structure": "a measured one from the Crystallography Open Database"}, "values": {"anisotropy_constant_MJ_per_m3": -0.0038, "anisotropy_energy_meV_per_magnetic_atom": -0.0066, "easy_plane_at_right_angles_to": "c", "direction_is_clear_of_the_known_error": false, "orbital_moments_μB": {"spins along c": {"Mn": 0.005}, "spins along a": {"Mn": 0.005}}}, "ground_state": {"method": "r²SCAN+U+rVV10", "program": "dft", "energy_above_hull_meV_per_atom": 0, "magnetic_order": "antiferromagnetic", "kind_of_order_is_decided_in_this_method": false}, "notes_on_the_results": {"notes": ["In the calculated order, spins are opposed in all of the Mn–Mn pairs at 6.89 Å and in all at 7.26 Å. The real crystal's pattern can be another.", "Spin–orbit coupling is added to the collinear state by second variation. In r²SCAN the spin moments within atomic spheres are Mn ±4.45, Cl ±0.03 μB. This calculation leaves out the U, so its moments and gap differ from the ground state's. Without spin–orbit coupling, and on a rough k-mesh, the gap is about 3.8 eV.", "The spins come out lying in the plane at right angles to c. Along c they cost 0.0066 meV per magnetic atom more, so K = −0.0038 MJ/m³. K is less than semilocal functionals usually miss by in an insulator, so which direction is easier isn't settled.", "In meV per magnetic atom, the energy along a less that along c is made of −0.0054 from spin–orbit coupling in second variation and −0.0013 from the dipolar fields between the atoms (without a sample's shape). Half the change in each element's spin–orbit energy is K +0.0000, Na +0.0000, Mn −0.0023, Cl −0.0030. That splits what two elements cause together equally between them, and would add up to the first part if second order were exact.", "Orbital moments are means over a site's atoms, projected on orthogonalised (Löwdin) atomic orbitals, in second variation, and positive where parallel to the atom's spin.", "The dipolar part is summed over the spin density of the run without spin–orbit coupling. It leaves out each atom's field on itself, taking an atom to be all the points that lie nearest to it. With touching spheres as the atoms, it would be −0.0022 meV per magnetic atom, in place of −0.0013.", "In its projected form, r²SCAN sees the spin density only along the direction that is being tested, so a tilt of the spins away from that direction has no exchange field. Symmetry lets the spins cant when they lie along some of these directions. The projected form leaves out the energy of that canting, which can exceed the whole anisotropy, and reverse its sign. Second variation in the multicollinear form, which includes canting but can also give an ion a false anisotropy, above all one of spin ½, would make the whole energy along a less that along c −0.0050 meV per magnetic atom, in place of −0.0066.", "The finest k-mesh has 216 points, with a smearing of 0.05 eV. The directions are compared by their free energies at that smearing. The PAW data and the cutoff, of 528 eV, are the defaults of the DFT code.", "The remaining notes are on the crystal's structure and ground state.", "The magnetic order is undecided, since the lowest states are too close to rank with confidence.", "The gap depends on the order: in r²SCAN+U+rVV10 and on the same k-points, another state, with a net moment of 5.0 μB per formula unit, has a gap that is 0.17 eV narrower."]}, "run_times": {"this_property": ["r²SCAN single point (22 atoms, 3×3×3 k-mesh, spin-polarised): 10 s on 8 vCPUs (Intel Xeon).", "NumPy and SciPy, dipolar sum over the spin density: 17 s on 8 vCPUs (Intel Xeon).", "r²SCAN single point with force-theorem magnetic anisotropy, continued from the converged state, 2 runs (22 atoms, 3×3×3 k-mesh, 6×6×6 k-mesh for the non-self-consistent bands, spin-polarised): 83 s to 1.8 min each on 8 vCPUs (Intel Xeon).", "Together these used 29 vCPU-minutes."]}}